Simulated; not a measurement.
{"formula": "Ba3NCl3", "space_group": "C2/m", "property": "spin–orbit splittings at the band edges", "method": {"name": "r²SCAN with spin–orbit coupling", "program": "dft", "known_error": "In our tests on 11 semiconductors with no atom heavier than tellurium, r²SCAN's split-off energies were typically 5% under the measured ones (in Carrier and Wei, arXiv:cond-mat/0403409), while its gaps are usually too narrow, and its spin splittings have had only one test against measurement (Sakano et al., arXiv:1205.3005)."}, "notes": ["The bands, and so the gap, were made self-consistent with spin–orbit coupling, with no atom moved.", "The crystal has an inversion, which with time reversal keeps every level twofold, so no band's spins are split.", "Coordinates of k are in the reciprocal axes of the conventional cell.", "The remaining notes are on the crystal's structure and ground state.", "The gap in r²SCAN+rVV10 is typically 20 to 30% too narrow, by our tests."], "structure": {"cell": {"a": 8.754, "b": 13.369, "c": 7.772, "beta": 100.71}, "sites": [["Ba", "4i", 0.1041, 0, 0.3163], ["Ba", "8j", 0.1962, 0.3539, 0.226], ["N", "4i", 0.1806, 0, 0.6468], ["Cl", "4g", 0, 0.1669, 0], ["Cl", "4h", 0, 0.2512, 0.5], ["Cl", "4i", 0.391, 0, 0.1411]], "relaxed_in": "r²SCAN+rVV10", "starting_structure": "a calculated one from the Alexandria database"}, "values": {"r²SCAN_gap_without_the_coupling_eV": 2.03, "r²SCAN_gap_with_the_coupling_eV": 2.01, "valence_top_at": "zone-boundary point k = (0, 1, 0.5)", "conduction_bottom_at": "Γ", "valence_spin_splitting_meV": 0, "valence_spin_splitting_coefficient_α_eV_Å": 0, "conduction_spin_splitting_meV": 0, "conduction_spin_splitting_coefficient_α_eV_Å": 0}, "ground_state": {"method": "r²SCAN+rVV10", "program": "dft", "energy_above_hull_meV_per_atom": 56, "magnetic_order": "none"}, "notes_on_the_results": {"notes": ["Without the coupling, neither edge is a threefold level that lies clear of the other bands, so no split-off energy is given."]}, "run_times": {"this_property": ["r²SCAN single point (14 atoms, 3×3×3 k-mesh): 13 s on 4 vCPUs (Intel Xeon).", "r²SCAN single point (14 atoms, 96 k-points): 10 s on 16 vCPUs (Intel Xeon).", "r²SCAN single point with band energies (14 atoms, 3×3×3 k-mesh, bands at 44 k-points): 8 s on 16 vCPUs (Intel Xeon).", "r²SCAN single point with band energies (14 atoms, 3×3×3 k-mesh, bands at 10 k-points): 22 s on 4 vCPUs (Intel Xeon).", "r²SCAN+SOC single point with band energies (14 atoms, 3×3×3 k-mesh, with a search for the band edges over many further k-points): 25 s on 16 vCPUs (Intel Xeon).", "Together these used 14 vCPU-minutes."]}}